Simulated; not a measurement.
{"property": "binding of a point defect to a dislocation", "host": "Si", "host_structure": "diamond-cubic", "dislocation": "30° Shockley partial", "burgers_vector": "1/6⟨112⟩, 2.22 Å long", "line": "⟨110⟩", "glide_plane": "{111}", "form": "glide set, with its core atoms paired along the line", "defect": "W in place of Si", "series": ["Substitutes for Si, and its vacancy, at the 30° Shockley partial in Si, by defect", "W in place of Si at the dislocations of Si, by dislocation", "Substitutional W at the 30° Shockley partial in diamond-cubic elements, by host"], "definition": "The defect's energy in the perfect crystal less that at its best place found at the core, each over the same cell without it, so that a positive value means attraction. The defect is defined by the atoms added and removed, and may take any shape. The main value has the Fermi level at the middle of each method's own gap, and on each side the charge that HSE06 makes stable there, among those found. The cores' own bands keep their filling.", "cell": "A periodic cell of 576 atoms, 15.4 Å long along the line, has two straight dislocations of opposite sign, joined by a ribbon of intrinsic stacking fault. Each lies 18 Å from the nearest other, and the cell was strained to cancel its mean stress, except along the line. One dislocation takes the defect.", "method": "Plane-wave PAW DFT in our DFT code, at 0 K, with no vibrations or spin–orbit coupling. Every run has a cutoff of 330 eV (the middle of its fade, and below the program's default for many elements) and Gaussian smearing of 0.01 eV. r²SCAN relaxed the structures, at its own lattice. The values in HSE06 and a dielectric-dependent r²SCAN hybrid (8.5% exact exchange, which is 1/ε∞ in r²SCAN) are single points on those. Each supercell's energy follows our DFT code's search for lower electronic states, magnetic ones included. The reference is a perfect supercell of 576 atoms with the same length along the line. Forces are under 0.02 eV/Å, at the k-point (¼, ¼, ¼). Charged cells have Kumagai and Oba's correction, with r²SCAN's static permittivity (a mean of 11.7), and the two cells are aligned by the potential at the atoms farthest from the cores. A charge counts only where our own test finds its carriers bound to the defect, and not spread through the cell or along a core. A carrier that only a hybrid's own relaxation would trap is missed.", "search": "At the core the learned potential PET-MAD made 79 relaxations, from unlike sites and from random leaps. At each charge of the main search another learned potential relaxed 59 starts. DFT relaxed 16 structures: the lowest of those and some sites picked for their strain or bonding, and at other charges its own lowest and some with a bond opened. The perfect crystal was searched likewise, with 13 in DFT.", "known_errors": "This kind of calculation missed its small check against measurements. In Si, r²SCAN binds neutral O 44% and neutral B 90% more strongly than measured, and neutral Au 53% more weakly, though measurements average over sites. A weaker check of sites, mostly against images of nitride alloys, passed with 9 of 10: in eight cases in GaN, AlN and diamond (four from one experiment) r²SCAN puts the solute on the observed side of the core, as its size alone would, and in GaN it picks the dislocation that gathers more Al, but not the one that gathers more Mg. Binding energies in other hosts, and the charge levels, are unchecked. In 15 repeats, a cell with 1.8 times the atoms changed r²SCAN's binding by 0.025 eV (3%) on average, and by up to 0.08 eV (20%) for a charged dopant in GaAs. In 5, a longer line changed it by 0.016 eV (1%) on average. In 29 random cases, two searches from different seeds, one twice as wide and neither with exchanges of atoms, gave main values within 0.05 eV in 25. For a vacancy and an interstitial in SiC they differed by 0.6 and 0.7 eV (19 and 66%). In 6 cases the energy at some charge differed by over 0.1 eV, so the other charges and the levels are less sure. On 67 bindings in 14 semiconductors, r²SCAN in VASP differed by 0.024 eV (2%) on average, and at most by 0.18 eV (43%), for Cu in InP. That leaves out five in which VASP ended in another spin state, and those in which it gave no value. In 58 tests of r²SCAN, PBEsol and RPBE on small cells, these settings gave forces within 0.5% of those at 600 eV with the default cores.", "charge": {"at_the_core": 0, "in_the_perfect_crystal": 0}, "binding_energy_eV": {"r²SCAN": 0.48, "HSE06": 0.51, "dielectric-dependent r²SCAN hybrid": 0.4}, "agreement": "All find attraction. They span 0.11 eV, or 24% of their mean size.", "by_charge": {"+2": {"r²SCAN at the core": "leaves holes in a band", "r²SCAN in the perfect crystal": "9 Si at 2.40–2.87 Å, 0.0 μB, and metastable, as freeing carriers to a band gains 0.95 eV"}, "+1": {"r²SCAN at the core": "8 Si at 2.41–3.00 Å, 1.0 μB", "r²SCAN in the perfect crystal": "9 Si at 2.41–2.91 Å, 1.0 μB, and metastable, as freeing carriers to a band gains 0.79 eV"}, "0": {"r²SCAN at the core": "9 Si at 2.39–2.97 Å, 0.0 μB", "r²SCAN in the perfect crystal": "4 Si at 2.44 Å, 2.0 μB", "binding_eV": {"r²SCAN": 0.48, "HSE06": 0.51}}, "−1": {"r²SCAN at the core": "9 Si at 2.43–3.00 Å, 1.0 μB", "r²SCAN in the perfect crystal": "4 Si at 2.41 Å, 1.0 μB", "binding_eV": {"r²SCAN": 0.72, "HSE06": 0.78}}, "−2": {"r²SCAN at the core": "7 Si at 2.45–2.68 Å, 0.0 μB, but not stable while the clean core is neutral, so the core itself may hold these carriers", "r²SCAN in the perfect crystal": "4 Si at 2.39 Å, 0.0 μB, and metastable, as freeing carriers to a band gains 0.25 eV"}}, "charge_levels": {"about": "Transitions between the charges that count, in eV above the perfect crystal's valence edge, so with no shallow, hydrogen-like ones. HSE06 has only the charges that r²SCAN makes stable in or near its gap, at the core or in the crystal. The core's are given only within the window in which the clean core stays neutral, as judged by the clean array's bands and by opening a bond to trap two carriers.", "r²SCAN": {"crystal's_gap": 0.77, "in_the_perfect_crystal": "none found", "window": [0.14, 0.73], "at_the_core": {"+1/0": 0.29, "0/−1": 0.56}, "binding_eV_with_the_Fermi_level_at_the_window's_ends": [0.63, 0.66]}, "HSE06": {"crystal's_gap": 1.15, "in_the_perfect_crystal": {"0/−1": 1.11}, "window": [0.16, 1.11], "at_the_core": {"+1/0": 0.5, "0/−1": 0.84}, "binding_eV_with_the_Fermi_level_at_the_window's_ends": [0.85, 0.78]}}, "by_place": {"about": "r²SCAN's binding at each unlike place that it relaxed, with the charge 0 there and in the perfect crystal.", "columns": ["x from the core's middle (Å)", "y", "the clean site's volume (% over the crystal's)", "nearest atoms", "binding (eV)"], "rows": [[-0.7, 1.4, 1.1, "9 Si at 2.39–2.97 Å, with 0 μB, for 2 in the crystal", 0.48], [0.7, 1.1, 1.9, "6 Si at 2.38–2.91 Å, with 0 μB, for 2 in the crystal", 0.44], [-1.8, -0.2, 8.3, "4 Si at 2.45–2.48 Å", 0.14], [-9.5, -8.8, 0.1, "4 Si at 2.44 Å", 0.01, "between the dislocations"], [-0.4, -0.3, 1.1, "6 Si at 2.32–2.87 Å, with 0 μB, for 2 in the crystal", -0.09], [-1.2, 2.9, -5.0, "7 Si at 2.34–2.92 Å, with 0 μB, for 2 in the crystal", -0.21]]}, "structures_in_r²SCAN": {"about": "Of the main states. Atoms are given in Å from the guest, with z along the line, and at the core y normal to {111}. The crystal's nearest neighbours are 2.36 Å apart. A Löwdin charge depends on its basis, and suits only a comparison of the two places.", "clean_core": {"period_ang": 7.7, "in_7.70_ang_of_line": {"rings_of_3_4_5_or_7_atoms": {"5": 3}, "atoms_without_their_four_usual_neighbours": {}}, "shortest_and_longest_bonds_ang": {"Si–Si": [2.31, 2.46]}, "least_and_greatest_bond_angle_deg": [90, 126]}, "at_the_core": {"ang_from_the_core's_middle": 1.5, "side": "the extra half-plane's (compressed)", "clean_site's_Voronoi_volume_percent_over_the_crystal's": 1.1, "clean_site's_neighbours": {"Si": 4}, "electron's_potential_energy_at_the_clean_site_over_the_far_atoms'_eV": 0.02, "nearest_atoms": "9 Si at 2.39–2.97 Å", "ang_off_its_site": 1.16, "host_atoms_that_moved_over_0.3_bonds": 1, "Lowdin_charge_e": 0.22, "moment_added_to_the_cell_muB": 0.0, "atoms": ["W 0.00 0.00 0.00", "Si 0.85 1.61 1.55", "Si 0.88 -0.72 -2.15", "Si -2.37 -0.87 -0.05", "Si -0.36 2.47 -0.46", "Si -1.09 -1.49 1.83", "Si 2.23 -1.26 0.72", "Si -1.26 -1.60 -2.07", "Si -2.49 1.57 -0.25", "Si 0.78 1.62 -2.37", "Si 3.87 -0.77 -0.93", "Si 2.97 2.49 1.22", "Si -0.34 2.42 3.42"]}, "in_the_perfect_crystal": {"nearest_atoms": "4 Si at 2.44 Å", "ang_off_its_site": 0.0, "host_atoms_that_moved_over_0.3_bonds": 0, "Lowdin_charge_e": 0.45, "moment_added_to_the_cell_muB": 2.0, "guest's_Hirshfeld_moment_muB": 1.46, "relaxation_volume_from_the_cell's_pressure_ang3": 6.2, "atoms": ["W 0.00 0.00 0.00", "Si 1.15 -0.82 -1.99", "Si 1.15 -0.82 1.99", "Si 0.00 2.44 0.00", "Si -2.30 -0.81 0.00", "Si -0.01 0.00 3.87", "Si -0.01 0.00 -3.87", "Si -1.12 3.16 1.94", "Si 3.36 0.00 1.93", "Si 2.24 3.16 0.00", "Si -3.36 0.00 1.94", "Si -3.36 0.00 -1.94", "Si -1.12 3.16 -1.94", "Si -2.23 -3.17 0.00", "Si 1.12 -3.17 1.93", "Si 1.12 -3.17 -1.93", "Si 3.36 0.00 -1.93"]}}, "run_times": ["r²SCAN relaxation of the host alone in the dipole's cell, with a search for lower electronic states, in our DFT code (576 atoms): 293 s on 32 vCPUs (AMD EPYC).", "a search of a defect's sites and shapes, with the learned potential PET-MAD, 2 runs (576 atoms): 308 to 338 s each on 16 vCPUs (AMD EPYC).", "r²SCAN relaxation of the defect in the dipole's cell, with a search for lower electronic states, in our DFT code, 16 runs (576 atoms): 45 to 139 s each on one H100.", "relaxations with a learned potential, and not DFT, 10 runs (576 atoms): 5 to 15 s each on one shared H100.", "r²SCAN relaxation of the host after the guest has left, in the dipole's cell, with a search for lower electronic states, in our DFT code, 3 runs (576 atoms): 28 to 29 s each on one H100.", "HSE06 single point of the defect in the dipole's cell, with a search for lower electronic states, in our DFT code, 3 runs (576 atoms): 70 to 251 s each on one H100.", "HSE06 single point of the host alone in the dipole's cell, with a search for lower electronic states, in our DFT code (576 atoms): 46 s on one H100.", "r²SCAN relaxation of carriers that the clean core traps, in the dipole's cell, with a search for lower electronic states, in our DFT code, 2 runs (576 atoms): 335 to 360 s each on 32 vCPUs (AMD EPYC).", "dielectric-dependent r²SCAN hybrid single point of the defect in the dipole's cell, with a search for lower electronic states, in our DFT code (576 atoms): 510 s on one H100.", "dielectric-dependent r²SCAN hybrid single point of the host alone in the dipole's cell, with a search for lower electronic states, in our DFT code (576 atoms): 57 s on one H200.", "r²SCAN relaxation of the host alone in the perfect supercell, with a search for lower electronic states, in our DFT code (576 atoms): 321 s on 32 vCPUs (AMD EPYC).", "r²SCAN relaxation of the defect in the perfect supercell, with a search for lower electronic states, in our DFT code, 13 runs (576 atoms): 43 to 161 s each on one H100.", "HSE06 single point of the defect in the perfect supercell, with a search for lower electronic states, in our DFT code, 3 runs (576 atoms): 59 to 161 s each on one H100.", "HSE06 single point of the host alone in the perfect supercell, with a search for lower electronic states, in our DFT code (576 atoms): 47 s on one H100.", "dielectric-dependent r²SCAN hybrid single point of the defect in the perfect supercell, with a search for lower electronic states, in our DFT code (576 atoms): 68 s on one H100.", "dielectric-dependent r²SCAN hybrid single point of the host alone in the perfect supercell, with a search for lower electronic states, in our DFT code (576 atoms): 56 s on one H200."]}